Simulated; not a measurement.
{"formula": "AgMn3(BO3)4", "space_group": "R32", "property": "orbital make-up of the electronic states", "method": {"name": "r²SCAN+U (U = 1.7 eV on Mn), with Löwdin's projections of the states", "program": "our DFT code", "known_error": "In our tests on eleven compounds of Cr to Ni, VASP's U, which acts on other orbitals than our DFT code's, gave the d states 1 to 9 points more of the valence edge, in one made the lowest empty state another band's, and moved the d states' centre up by up to 0.4 eV and the anion's p down by up to 0.6 in the five where those were compared, while another choice of orbitals often changes a share by 10 to 60% of itself."}, "notes": ["Our DFT code projects the states on free atoms' orbitals, made orthogonal by Löwdin's method, and our own script averages over energy, so counts and shares are approximate.", "A shell's centre is the mean energy of the middle 80% of its filled states, over all its element's atoms, and its marks are the means around their 10% and 90% points. Its count includes its share of the bonds, so a formally empty shell has one too.", "What a shell has below the lowest energy that is counted, as in the 2s bands of N, O and F, is left out, so its count can be short.", "Energies are from the Fermi level, and states are counted down to −12 eV. A shell may have gaps between its marks, so its centre is a mean and needn't be a level. Weight in a distant band can pull a mark far out, and the centre too.", "The U lowers the filled states of the shell that it acts on and raises the empty ones, so these figures depend on its size.", "Densities of states are of both spins, and are converged to about 5%, except beside narrow peaks and in dips. Those at the Fermi level are averaged over about 0.1 eV, so beside a steep edge they take in its tail.", "The rest of the states lies in shells that aren't named, such as most elements' outer s, or in no orbital, as between the atoms. Most metals' empty p shells aren't projected on, so their neighbours' counts and shares take in part of that weight.", "The remaining notes are on the crystal's structure and ground state.", "r²SCAN+U can choose the wrong magnetic order, or give one to a crystal that really has none."], "caution": "The crystal's structure or ground state is in some doubt; see the notes after the results.", "values": {"filled_shells": {"Ag 4d": {"electrons_per_atom": 9.8, "centre_eV": -1.54, "lower_mark_eV": -3.6, "upper_mark_eV": -0.5}, "Mn 3d": {"electrons_per_atom": 4.8, "centre_eV": -4.86, "lower_mark_eV": -7.5, "upper_mark_eV": -1.9}, "B 2p": {"electrons_per_atom": 1.0, "centre_eV": -6.09, "lower_mark_eV": -7.7, "upper_mark_eV": -3.2}, "O 2p": {"electrons_per_atom": 4.9, "centre_eV": -4.56, "lower_mark_eV": -7.8, "upper_mark_eV": -1.9}}, "states_at_the_fermi_level_per_eV_per_atom": 0.097, "mean_states_per_eV_per_atom_in_ranges_from_the_fermi_level": {"−1.5 to 0 eV": 0.36, "−0.3 to 0 eV": 0.1, "0 to 0.3 eV": 0.1, "0 to 1.5 eV": 0.16}, "shares_at_the_fermi_level_percent": {"Mn 3d": 45, "O 2p": 42, "Ag 4d": 6, "B 2p": 1, "the rest": 7}, "states_at_the_fermi_level_per_eV_per_atom_of_its_element": {"Ag 4d": 0.11, "Mn 3d": 0.29, "B 2p": 0.006, "O 2p": 0.067}}, "structure": {"cell": {"a": 9.43, "c": 7.482}, "sites": [["Ag", "3a", 0, 0, 0], ["Mn", "9d", 0.5501, 0, 0], ["B", "3b", 0, 0, 0.5], ["B", "9e", 0.4447, 0, 0.5], ["O", "9e", 0.5924, 0, 0.5], ["O", "9e", 0.8541, 0, 0.5], ["O", "18f", 0.0281, 0.2162, 0.1979]], "relaxed_in": "r²SCAN+U (U = 1.7 eV on Mn)", "starting_structure": "a calculated one from the Alexandria database"}, "ground_state": {"method": "r²SCAN+U", "program": "our DFT code", "energy_above_hull_meV_per_atom": 54, "magnetic_order": "ferromagnetic"}, "notes_on_the_results": {"notes": ["Within 1.5 eV of the Fermi level the density of states, per eV and atom and averaged over about 0.1 eV, is highest (0.79) at −1.30 eV. It stays above half of that from −1.48 to −1.12 eV. Unaveraged, it is under 0.002, as in a gap or a very light band, from about −1.03 to −0.83 eV.", "The remaining notes are on the crystal's structure and ground state.", "The gap depends on the magnetic order: on the k-points of the final runs in r²SCAN+U, an order with opposed spins at +16.0 meV per Mn has a gap of about 0.8 eV, where the given order has none.", "The electrons with a U may settle in several states, and this is the lowest that a search found in this cell.", "The crystal comes out as a metal with its U, which suits insulators: a U favours moments, and an order of charges or orbitals that would open a gap can be missed."]}, "run_times": {"this_property": ["Our DFT code, r²SCAN+U single point with density of states (20 atoms, 7×7×7 k-mesh, 12×12×12 k-mesh for the density of states, spin-polarised): 1.9 min on 16 vCPUs (AMD EPYC)."]}}